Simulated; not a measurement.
{"series": "F in place of O, in a stack of amorphous HfO₂ between Ti₃AlC(001) electrodes, by its depth", "what_changes": "its depth", "about": "These values are gathered from the members' own records, and the series may have further members that aren't given here. A pair of members is compared in the methods that have both. The methods disagree on it if two put it in opposite orders, each by more than any stated margin, and it's otherwise too close to tell if one is within that margin. Signs are counted likewise. A percentage is null where the mean size is within the margin. Agreement between methods doesn't show that they're right.", "quantities": [{"quantity": "the formation energy at the electrode's Fermi level, with atoms from their elements, in eV", "methods_and_checks": ["Plane-wave PAW DFT, with waves that fade out about a cutoff of 510 eV and end at 561, a shifted 2×2×1 k-mesh and 0.2 eV of Gaussian smearing, extrapolated to none. The meta-GGA r²SCAN relaxed all the atoms, and so did the screened hybrid HSE06 for a defect that was put over 3.5 Å into the oxide. The other values, with the meta-GGA LAK's and the GGA PBEsol's, are single points on r²SCAN's structures. Each functional's last run had a search for lower electronic states, and a free spin unless a note says otherwise. A hybrid gives the oxide the widest gap of these, and is the least suited to the metal. Against 10 measured barriers for electrons, in stacks with stoichiometric interfaces, HSE06 was 1.34 eV off on average (42% of their size), mostly too low. That failed our check, as it did no better between like cases than predicting no change. Against 8 measured barriers for electrons, in stacks with oxidised interfaces, HSE06 was 0.80 eV off on average (25% of their size), mostly too low. That failed our check, as it did no better between like cases than predicting no change. A defect's shift of the barrier had the measured sign in 9 of 9 cases in HSE06, as a median over sites, though 7 of those medians were under 0.1 eV. No formation energy or size of a shift was checked. The members also differ in their sites' own bonding. The cell is neutral, so any charge on the defect comes from the electrodes, whose Fermi level sets it. Every value is for this cell's 7.2 × 10¹³ defects per cm², with no correction to a lone defect. Inside the oxide that density favours smaller charges, lowers a positive defect's levels and raises a negative one's. No value has vibrations or temperature."], "members": [{"member": "1.8 Å from the electrode's outer plane at interface 1, where O237 had two Hf and one Al", "note": "In r²SCAN the bonding also changed over 5 Å from the defect (Hf130–O248), which is particular to this model, and the bands' shifts include that dipole. In r²SCAN and PBEsol the oxide's inner atoms hold a little charge at the Fermi level, in the tails of the electrode's states or in states of their own. With a free spin HSE06 makes a false magnet of this electrode (0.10 μB on its average atom), so its values here have no spin. In LAK the spins of far atoms differ from the clean stack's, which adds noise to that energy.", "HSE06": 0.68, "LAK": 0.68, "r²SCAN": 0.73, "PBEsol": 0.71}, {"member": "8.6 Å from the electrode's outer plane at interface 1, in the amorphous HfO₂, where O226 had three Hf", "note": "Its charge state is +1 in HSE06. In r²SCAN the bonding also changed over 5 Å from the defect (Hf130–O248), which is particular to this model, and the bands' shifts include that dipole. In r²SCAN the oxide's inner atoms hold a little charge at the Fermi level, in the tails of the electrode's states or in states of their own. With a free spin HSE06 makes a false magnet of this electrode (0.10 μB on its average atom), so its values here have no spin. In LAK the spins of far atoms differ from the clean stack's, which adds noise to that energy.", "HSE06": 0.38, "LAK": 0.36, "r²SCAN": 0.39}], "agreement": {"margin": 0.05, "all methods": {"on_each_member's_sign": {"agree": 2, "disagree": 0}, "on_each_pair's_order": {"agree": 1, "disagree": 0}}, "LAK against HSE06": {"on_each_member's_sign": {"agree": 2, "disagree": 0}, "on_each_pair's_order": {"agree": 1, "disagree": 0}, "mean_difference": -0.01, "mean_absolute_difference_as_percent_of_the_mean_size": 1.9, "mean_absolute_difference_in_changes_between_members_as_percent_of_their_mean_size": 6.7}, "r²SCAN against HSE06": {"on_each_member's_sign": {"agree": 2, "disagree": 0}, "on_each_pair's_order": {"agree": 1, "disagree": 0}, "mean_difference": 0.03, "mean_absolute_difference_as_percent_of_the_mean_size": 5.7, "mean_absolute_difference_in_changes_between_members_as_percent_of_their_mean_size": 13.3}}}]}